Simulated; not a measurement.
{"formula": "Ti5Ni4P4", "space_group": "I4/m", "property": "Bader charges", "method": {"name": "r²SCAN, with Bader's analysis of the density", "program": "our DFT code", "known_error": "In our tests on over 100 crystals, our DFT code's and VASP's mean charges of an element differed by 0.01 e in the median, and by about 0.3 e at most, in perchlorates, where our DFT code's match a calculation with all the electrons."}, "notes": ["Sites are numbered by element in the order of the structure's list, and are given only where an element's atoms differ by 0.05 e or more.", "A Bader charge is not an oxidation state: in a salt it's usually smaller, and in an alloy it also counts how the atoms share the space.", "Our own script averages the atoms' charges, and gives any maximum of the density on a bond between two like atoms of a non-metal or metalloid to those atoms.", "Electrons between the atoms, as in an electride, count as an atom's unless the density has a maximum there."], "structure": {"cell": {"a": 9.739, "c": 3.486}, "sites": [["Ti", "2a", 0, 0, 0], ["Ti", "8h", 0.2997, 0.3723, 0], ["Ni", "8h", 0.1082, 0.5836, 0], ["P", "8h", 0.059, 0.252, 0]], "relaxed_in": "r²SCAN", "starting_structure": "a calculated one, made by putting other elements into a structure from the Materials Project or the Crystallography Open Database and relaxing it with the learned potential PET-OMat"}, "values": {"mean_charges_e": {"Ti": 1.27, "Ni": -0.14, "P": -1.45}, "charges_of_unlike_sites_e": {"Ti1": 1.05, "Ti2": 1.33}, "mean_basin_volumes_Å3": {"Ti": 10.4, "Ni": 11.2, "P": 17.2}}, "ground_state": {"method": "r²SCAN", "program": "our DFT code", "energy_above_hull_meV_per_atom": 3, "magnetic_order": "none"}, "run_times": {"this_property": ["Our DFT code, r²SCAN single point with Bader charges (13 atoms, 625 k-points): 15 s on 16 vCPUs (AMD EPYC)."]}}